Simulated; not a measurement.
{"property": "capture of carriers at a defect's level", "host": "Hf₀.₅Zr₀.₅O₂ in hafnia's polar orthorhombic form, with Hf and Zr in alternate (001) planes", "formula": "HfZrO4", "space_group": "Pc", "defect": "Al on a site of Zr next to a vacancy of O", "symbol": "Al_Zr–v_O", "level": "(+2/+1)", "lies_on": "site 1 of O's 4 kinds (1 Hf and 2 Zr at a mean 2.11 Å in the crystal)", "method": "Every value is calculated by DFT, and not measured, in our plane-wave PAW DFT code. Each is under its method's name: the screened hybrid HSE06; DD-r²SCAN, which is r²SCAN with a share of 1/ε∞ = 0.205 of unscreened exact exchange; the middle-range hybrid HISS; or plain r²SCAN, whose gap is too narrow. The cell has 144 sites, on r²SCAN's lattice, with one mean-value k-point and smooth cutoffs centred on 510 eV (HSE06 and HISS) and 540 eV (DD-r²SCAN and r²SCAN). Each charge's start came from a search of many sites, shapes and spins in r²SCAN and HSE06, on an earlier build. HSE06 relaxed those starts. To find two states that a downhill path joins, one charge's structure is then given the other charge and relaxed. Each method relaxed both states at those spins, and followed each along the line through the minima, with closed shells kept unpolarised. Lower electronic states were searched for at both minima's structures, and not at the other points. The points take a looser SCF tolerance than the default, which moved a test's energy by under 0.2 meV. Where the carrier leaves its orbital on the defect, the difference of the two curves is extended as a straight line. Levels have Kumagai and Oba's correction (Phys. Rev. B 89, 195205), and count from that method's own band edges. The ions beyond the cell are added, as a second vibration that a point charge displaces, to the relaxation energies, Huang–Rhys factors, light, barriers and cross-sections. Cross-sections follow Alkauskas, Yan and Van de Walle (Phys. Rev. B 90, 075202), on each method's anharmonic curves. All take HSE06's electron–phonon coupling with the bands within 26 meV of the edge, uncorrected for the cell's charge, and a point charge's Sommerfeld factor at HSE06's harmonic mean mass. That analysis is by our own code. There is no spin–orbit coupling, dispersion term, vibrational entropy or narrowing of the gap by vibrations.", "lab_check": {"result": "This kind missed most of the marks that were set before it was compared with measurements. Only its levels passed. The figures are HSE06's, mostly for Si, Ge and GaN, and no gate oxide or silicon nitride was checked.", "levels": "Passed in HSE06 and DD-r²SCAN, and missed in the other two. 55 of 57 were found, and missed by 0.13 eV on average (10% of the gap), and by up to 0.67. DD-r²SCAN's missed by 0.13, HISS's by 0.18 and r²SCAN's by 0.28. Differences within a host missed by 0.14 eV, which is 90% of their mean size, though those over 0.2 eV had the right sign in 93% of pairs. The only three in oxides (Ga₂O₃ and ZnO) were all about 0.4 eV too shallow (34 to 71% of their depth). HSE06's gaps of GaN and AlN are 8% too narrow, and the other hybrids' 5 to 16% too wide. Oxides' gaps may be further off.", "relaxation_energies": "Missed. 20 were too large by 0.17 eV on average (53% of the measured mean), as an offset and not a factor, and the other hybrids' were larger still. In GaN about 0.07 eV of that comes from how the measured ones are defined. Changes within a host were good to 28%, and those over 0.1 eV had the right sign in 96% of pairs. Ten phonon energies were 37% too low, largely as they leave out the ions beyond the cell.", "light": "Missed. All 16 energies were too low, by 0.45 eV on average (17%; DD-r²SCAN's missed by 12% and HISS's by 11%) and by up to 1.3 in ZnO, though changes over 0.2 eV within a host all had the right sign. Ten widths in GaN were within 11% on average, but their order was unreliable.", "cross_sections": "Missed badly. 30 of 44 got a value. The 16 that release under three times their relaxation energy were off by a median factor of 10, and by up to 10⁵. The other 14 were off by a median factor of about 6,000, and by up to 10¹⁰ or more, nearly all too low, as were all 7 at attractive centres.", "barriers": "Missed. The cross-sections' own had a value for only 11, which missed by 0.02 eV on average, or as much as their size. Of the 16 classical barriers on the curves, 8 were under 0.1 eV, and the rest were 0.12 to 2.3 eV. So a high barrier or a small cross-section here doesn't show that the real capture is slow."}, "known_error": "A random sample, of 69 levels of 25 defects, was repeated in HSE06 in a cell about twice as large, at one k-point. In gaps over 2 eV the levels moved by 0.3% of the gap on average, the relaxation energies by 1.5% of their mean and the barriers by 5% of theirs. In narrower gaps those were 1.3%, 7% and 27%, the last mostly in a few cases. Cross-sections typically moved under twofold, but at worst by over 10⁵ (in Ge). By the later, fuller set of those repeats, about one in nine distances between the minima, and one in seven Huang–Rhys factors, moved by 10% or more. Searching 26 crossings in all coordinates changed their barriers by about 20% of their mean, and lowered 5 by over 0.1 eV. In a small cell, VASP's HSE06 repeated 172 sums of the two relaxation energies to 0.3% of their mean in the wider gaps, and to 0.5% in the narrower. In one more it ended in another electronic state, and was 55% higher. A barrier that rests on an extended curve is rough. Searching 61 defects again, with three times the random moves, found a lower state at 7 of their 183 stable charges (4%).", "definitions": "Q is the mass-weighted distance along the straight line from the higher charge's minimum (x = 0) to the lower's (x = 1). A charge's relaxation energy is its energy at the other's structure above its own minimum. Its phonon energy is from the cell's curvature along Q about that minimum, and its Huang–Rhys factor counts the phonons in its relaxation. A barrier on the curves is the least classical energy at which the two states meet, with the carrier at its band's edge. Tunnelling or a crossing off the line can make a real activation energy far lower, and a repulsive centre's field adds to it. Marcus's is (released − λ)²/4λ, for the mean relaxation energy λ, where the two are within twofold. A capture is inverted if it releases more than the final charge's relaxation energy. Light's energies are vertical ones, between the level and that band's edge. They're given where they lie in the gap and both charges keep the carrier on the defect, and don't show that it glows. A width is at half height, for a Gaussian. It takes one vibration along the line for all those in the cell, and so is narrower than they would give wherever soft and stiff ones both take part. A cross-section is for direct capture by many phonons alone, into one final structure, and is the coefficient over √(3kT/m), with the density-of-states mass. It leaves out capture through excited or hydrogen-like states, other vibrations, Auger capture and light, so a real one can be far larger. The carrier is taken to be in its band, though many oxides trap holes by themselves. A host's atom between the sites, with an empty site beside it, has sometimes just swung aside by about 1 Å, with its bonds whole. A small v is a vacancy.", "notes_with_values_in_HSE06_unless_they_name_another_method": ["In this host HSE06 traps a hole with no defect, about 0.35 eV from its band's edge. So a defect binds one only by as much as its level is deeper than that.", "Some of these results are doubtful; see the notes after them."], "band_gap_eV": {"HSE06": 5.62, "DD-r²SCAN": 6.33, "HISS": 6.49, "r²SCAN": 4.47}, "level_above_valence_band_eV": {"HSE06": 0.49, "DD-r²SCAN": 0.9, "HISS": 1.02, "r²SCAN": -0.15}, "distance_between_the_minima_u½Å": {"HSE06": 3.28, "DD-r²SCAN": 3.38, "HISS": 3.47, "r²SCAN": 2.77}, "longest_move_of_an_atom_Å": {"HSE06": 0.17, "DD-r²SCAN": 0.18, "HISS": 0.18, "r²SCAN": 0.14}, "part_of_each_relaxation_energy_from_ions_beyond_the_cell_eV": 0.29, "states": [{"charge": 2, "net_spin_μB": 1, "structure_in_HSE06": "One Al lies 0.57 Å from a 7-fold site of Zr, with 5 O at 1.82 to 2.00 Å. A 3-fold site of O is empty, 2.57 Å from the Al.", "relaxation_is_a_rough_one_from_an_extended_curve_in": "HSE06, DD-r²SCAN and r²SCAN", "relaxation_energy_eV": {"HSE06": 1.13, "DD-r²SCAN": 1.27, "HISS": 1.43, "r²SCAN": 0.89}, "phonon_energy_meV": {"HSE06": 27, "DD-r²SCAN": 27, "HISS": 28, "r²SCAN": 23}, "Huang_Rhys_factor": {"HSE06": 35.0, "DD-r²SCAN": 39.0, "HISS": 44.0, "r²SCAN": 30.0}}, {"charge": 1, "net_spin_μB": 0, "structure_in_HSE06": "One Al lies 0.59 Å from a 7-fold site of Zr, with 5 O at 1.82 to 1.94 Å. A 3-fold site of O is empty, 2.55 Å from the Al.", "relaxation_energy_eV": {"HSE06": 1.37, "DD-r²SCAN": 1.44, "HISS": 1.54, "r²SCAN": 1.08}, "phonon_energy_meV": {"HSE06": 30, "DD-r²SCAN": 30, "HISS": 31, "r²SCAN": 31}, "Huang_Rhys_factor": {"HSE06": 39.0, "DD-r²SCAN": 41.0, "HISS": 44.0, "r²SCAN": 29.0}}], "electron_capture": {"reaction": "Al_Zr–v_O(+2) + e⁻ → Al_Zr–v_O(+1)", "centre": "attractive", "energy_released_eV": {"HSE06": 5.13, "DD-r²SCAN": 5.43, "HISS": 5.48, "r²SCAN": 4.62}, "barrier_on_the_curves_eV": {"HSE06": "over 2.5", "DD-r²SCAN": "over 2.5", "HISS": "over 2.5", "r²SCAN": "over 2.5"}, "Marcus's_barrier_eV": {"HSE06": "over 2.5", "DD-r²SCAN": "over 2.5", "HISS": "over 2.5", "r²SCAN": "over 2.5"}, "emitted_light_eV": {"HSE06": 3.77, "DD-r²SCAN": 3.99, "HISS": 3.94, "r²SCAN": 3.54}, "its_width_at_0_K_eV": {"HSE06": 0.55, "DD-r²SCAN": 0.56, "HISS": 0.57, "r²SCAN": 0.53}, "doubts_on_the_cross_section": "In HSE06 the capture releases over three times its relaxation energy, where one vibration gives far too little, and other routes usually take over. The coupling along the line is very weak, as it is where symmetry forbids it, so other vibrations, or a band just past the edge, may carry the capture. An attractive centre often captures much faster through its hydrogen-like states.", "direct_multiphonon_cross_section_at_300_K_cm²": {"HSE06": "under 1e-24", "DD-r²SCAN": "under 1e-24", "HISS": "under 1e-24", "r²SCAN": "under 1e-24"}, "in_HSE06": {"coupling_eV_per_u½Å": 0.0008, "coupling_taken_at": "Al_Zr–v_O(+2)", "Sommerfeld_factor_at_300_K": 18.0}}, "hole_capture": {"reaction": "Al_Zr–v_O(+1) + h⁺ → Al_Zr–v_O(+2)", "centre": "repulsive", "energy_released_eV": {"HSE06": 0.49, "DD-r²SCAN": 0.9, "HISS": 1.02, "r²SCAN": -0.15}, "barrier_rests_on_an_extended_curve_in": "DD-r²SCAN and r²SCAN", "barrier_on_the_curves_eV": {"DD-r²SCAN": 0.03, "HISS": 0.03}, "Marcus's_barrier_eV": {"HSE06": 0.12, "DD-r²SCAN": 0.04, "HISS": 0.04, "r²SCAN": 0.33}, "absorbed_light_that_frees_the_carrier_eV": {"HSE06": 1.85, "DD-r²SCAN": 2.34, "HISS": 2.56, "r²SCAN": 0.93}, "direct_multiphonon_cross_section_at_300_K_cm²": {"HSE06": 8e-18, "DD-r²SCAN": 1.6e-16, "HISS": 1.4e-16, "r²SCAN": 9.4e-22}, "its_range_among_the_hybrids_in_decades": 1.3, "in_HSE06": {"coupling_eV_per_u½Å": 0.029, "coupling_taken_at": "Al_Zr–v_O(+2)", "Sommerfeld_factor_at_300_K": 0.016, "coefficient_at_300_K_cm³_per_s": 5.9e-11, "cross_section_cm²": {"150 K": 4.7e-19, "450 K": 3.1e-17}, "its_activation_energy_near_300_K_eV": 0.1}}, "agreement_between_methods": {"the_level_lies": {"in the gap's lower half": "HSE06, DD-r²SCAN and HISS", "outside the gap": "r²SCAN"}, "the_lower_barrier_on_the_curves_is": {"the hole's": "HSE06, DD-r²SCAN, HISS and r²SCAN"}, "the_electron's_capture_is": {"inverted": "HSE06, DD-r²SCAN, HISS and r²SCAN"}, "the_hole's_capture_is": {"not inverted": "HSE06, DD-r²SCAN, HISS and r²SCAN"}, "range_of_λ_among_the_hybrids_as_percent_of_its_mean": 17}, "atoms_in_HSE06": {"orbital_that_takes_the_carrier": "By Löwdin's projections at x = 0.5 and one k-point, which can make like atoms differ, it has 65% on O5 (mostly p) and 7% on O11 (mostly p), and 4% on the half of the atoms that is furthest from the defect.", "bonds_and_near_distances_that_change_most_Å_from_+2_to_+1": ["Hf2–O5 2.336 → 2.164", "Hf3–O5 2.207 → 2.048", "Hf3–O12 2.129 → 2.261", "O5–Al1 2.003 → 1.900", "O2–Al1 1.860 → 1.941", "Hf4–O11 2.231 → 2.150", "Zr1–Al1 4.435 → 4.381", "Hf1–Al1 4.310 → 4.350"], "shortest_distances_between_a_vacancy's_neighbours_Å": ["Hf–Zr 3.79 → 3.78 (3.42 in the perfect crystal)", "Hf–Al 4.31 → 4.35 (3.72 in the perfect crystal)", "Zr–Al 4.43 → 4.38 (3.76 in the perfect crystal)"], "columns": "atom | place at x = 0, in Å from the defect's middle | move to x = 1, in Å | moments at x = 0 and 1, in μB | Bader charges likewise", "nearest_atoms": ["Al1 | -0.63 1.01 0.48 | -0.01 -0.09 0.12 | 0.01 0.00 | 2.58 2.57", "O1 | -1.63 2.04 1.59 | 0.01 0.02 0.03 | 0.00 0.00 | -1.48 -1.48", "O2 | -1.23 2.09 -0.91 | 0.03 -0.04 0.04 | 0.00 0.00 | -1.50 -1.48", "O3 | 0.87 1.67 1.37 | 0.04 0.03 -0.02 | 0.04 0.00 | -1.48 -1.49", "O4 | -1.66 -0.30 -0.37 | -0.03 -0.01 -0.02 | 0.04 0.00 | -1.48 -1.49", "O5 | -0.76 -0.29 1.99 | -0.04 0.03 0.09 | 0.77 0.00 | -0.92 -1.48", "O6 | 1.35 -3.01 -0.99 | 0.02 -0.01 -0.02 | 0.00 0.00 | -1.40 -1.41", "Hf1 | 0.04 -2.09 -2.44 | 0.01 -0.01 -0.01 | 0.00 0.00 | 2.75 2.75", "Zr1 | 2.60 -2.03 0.36 | -0.01 0.00 0.00 | 0.00 0.00 | 2.71 2.71", "O7 | 3.14 -0.33 -0.53 | 0.00 0.00 0.00 | 0.00 0.00 | -1.36 -1.37", "O8 | 1.74 -0.97 1.97 | 0.03 0.01 -0.01 | 0.02 0.00 | -1.36 -1.38", "O9 | 1.45 1.79 -1.13 | 0.04 0.03 -0.02 | 0.00 0.00 | -1.36 -1.35", "O10 | -1.23 -2.96 -1.03 | 0.02 -0.01 0.00 | 0.00 0.00 | -1.39 -1.39", "Hf2 | -2.65 0.75 2.90 | 0.06 -0.08 -0.03 | 0.00 0.00 | 2.77 2.78", "Hf3 | 0.17 -2.12 2.83 | -0.07 0.15 -0.04 | 0.00 0.00 | 2.78 2.79", "O11 | -3.33 -0.94 2.03 | -0.10 -0.03 0.01 | 0.05 0.00 | -1.35 -1.38", "O12 | 1.38 -3.36 4.06 | -0.01 0.02 -0.01 | 0.00 0.00 | -1.38 -1.38", "Hf4 | -5.14 -2.00 2.78 | -0.02 0.00 -0.01 | 0.00 0.00 | 2.79 2.78"]}, "curves_in_HSE06": {"columns": "x | Q in u½Å | the cell's energy in eV above its own minimum, of Al_Zr–v_O(+2) | of Al_Zr–v_O(+1). Brackets mark a point that the curve leaves out, as one charge's electrons are changing their state there or before it, and a dash one that wasn't obtained.", "points": ["-1.67 | -5.49 | 2.601 | 6.839", "-1.23 | -4.03 | 1.399 | 4.887", "-0.80 | -2.64 | 0.600 | 3.302", "-0.39 | -1.29 | 0.143 | 2.033", "0.00 | 0.00 | 0.000 | 1.081", "0.25 | 0.82 | 0.058 | 0.622", "0.50 | 1.64 | 0.225 | 0.283", "0.75 | 2.46 | 0.483 | 0.072", "1.00 | 3.28 | (0.703) | 0.000", "1.35 | 4.43 | (0.827) | 0.151", "1.69 | 5.56 | (1.262) | 0.614", "2.03 | 6.67 | (2.034) | 1.416", "2.37 | 7.80 | (3.204) | 2.619"]}, "host_crystal": {"primitive_cell_Å": ["0.0000 5.0511 0.0000", "-0.0077 0.0000 5.0781", "5.2654 0.0000 -0.0080"], "supercell_matrix": [[-2, 1, -1], [1, -2, -1], [-1, -2, 1]], "nearest_image_Å": 12.5, "means_over_directions_in_r²SCAN": {"optical_permittivity": 4.88, "static_permittivity": 23.6, "mean_longitudinal_optical_phonon_meV": 83}, "masses_of_one_band_and_valley_in_HSE06": {"electron": {"density_of_states": 1.8, "harmonic_mean": 1.8}, "hole": {"density_of_states": 2.5, "harmonic_mean": 1.7}}}, "notes_on_the_results": {"notes_with_values_in_HSE06_unless_they_name_another_method": ["This Al_Zr–v_O(+2) lies 0.22 eV above the lowest that was found at that charge, which lies on site 4 of O's 4 kinds (2 Hf and 2 Zr at a mean 2.19 Å in the crystal). The level between the two charges' lowest states, which needs a change of site, is at 0.70 eV from the valence band's edge.", "In r²SCAN the level lies outside the gap, so one of the two charges would give up its carrier to a band.", "With no defect, this host traps two holes in HSE06 as an O–O bond, and this level is little deeper than that, if at all. "]}, "run_times": ["HSE06 relaxation and search for lower electronic states in our DFT code, 4 runs (143 atoms): 27 to 52 s each on one H100.", "HSE06 in our DFT code: both charges' relaxations, the points of both curves, and the searches for lower electronic states (143 atoms): 312 s on one H100.", "HSE06 relaxation of the perfect supercell, and band edges in the primitive cell, in our DFT code (144 atoms): 24 s on one H200.", "HSE06 electron–phonon couplings with the band edges in our DFT code (143 atoms): 103 s on one H100.", "DD-r²SCAN in our DFT code: both charges' relaxations, the points of both curves, and the searches for lower electronic states (143 atoms): 330 s on one H100.", "DD-r²SCAN relaxation of the perfect supercell, and band edges in the primitive cell, in our DFT code (144 atoms): 24 s on one H200.", "HISS in our DFT code: both charges' relaxations, the points of both curves, and the searches for lower electronic states (143 atoms): 280 s on one H100.", "HISS relaxation of the perfect supercell, and band edges in the primitive cell, in our DFT code (144 atoms): 34 s on one H200.", "r²SCAN in our DFT code: both charges' relaxations, the points of both curves, and the searches for lower electronic states (143 atoms): 1,110 s on 32 vCPUs (AMD EPYC 9755).", "r²SCAN relaxation of the perfect supercell, and band edges in the primitive cell, in our DFT code (144 atoms): 17 s on 32 vCPUs (AMD EPYC)."]}